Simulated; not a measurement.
{"formula": "Tl2LaInCl6", "space_group": "P2_1/c", "property": "orbital make-up of the electronic states", "method": {"name": "r²SCAN+rVV10, with Löwdin's projections of the states", "program": "our DFT code", "known_error": "In our tests on 61 crystals, our DFT code and VASP agreed within 0.05 eV on a centre and 1 point on a share nine times in ten, but another choice of orbitals often changes a share by 10 to 60% of itself, and typically moves a centre by 0.1 eV, or by 0.3 for an early metal's d and 0.7 for a metal's p."}, "notes": ["Our DFT code projects the states on free atoms' orbitals, made orthogonal by Löwdin's method, and our own script averages over energy, so counts and shares are approximate.", "A shell's centre is the mean energy of the middle 80% of its filled states, over all its element's atoms, and its marks are the means around their 10% and 90% points. Its count includes its share of the bonds, so a formally empty shell has one too.", "Energies are from the valence-band top, and states are counted down to −12 eV, or −17 for Tl 6s, Tl 6p, La 5d, In 5s, In 5p and Cl 3p. A shell may have gaps between its marks, so its centre is a mean and needn't be a level. Weight in a distant band can pull a mark far out, and the centre too.", "The shares of the highest filled and the lowest empty state are means over any states that are degenerate with them. Those within 0.3 eV can differ, since a flatter band nearby can outweigh that state.", "The rest of the states lies in shells that aren't named, such as most elements' outer s, or in no orbital, as between the atoms. Most metals' empty p shells aren't projected on, so their neighbours' counts and shares take in part of that weight.", "The d shell of La is wide enough to take in part of the neighbours' states, so its weight in the filled states can be too high.", "The f shell of La is empty in the free atom, so its count is mixed in from other states, and its weight in the filled states depends much on the projection.", "r²SCAN puts the empty f levels of La too low, so their share of the lowest empty states can be too high.", "These states are calculated without spin–orbit coupling, which would split In 5p and Tl 6p.", "The remaining notes are on the crystal's structure and ground state.", "Without spin–orbit coupling, the gap in r²SCAN+rVV10 of a halide of Tl or Pb is typically about 10% too narrow.", "With spin–orbit coupling a gap in r²SCAN+rVV10 is usually too narrow, so it needn't be nearer the real one than the gap without."], "structure": {"cell": {"a": 7.257, "b": 8.346, "c": 12.149, "beta": 120.26}, "sites": [["Tl", "4e", 0.3026, 0.0907, 0.7568], ["La", "2a", 0, 0, 0], ["In", "2d", 0.5, 0, 0.5], ["Cl", "4e", 0.0839, 0.0681, 0.2456], ["Cl", "4e", 0.2299, 0.7151, 0.0786], ["Cl", "4e", 0.3711, 0.1607, 0.0484]], "relaxed_in": "r²SCAN+rVV10", "starting_structure": "a calculated one from the Alexandria database"}, "values": {"filled_shells": {"Tl 6s": {"electrons_per_atom": 1.9, "centre_eV": -3.6, "lower_mark_eV": -5.0, "upper_mark_eV": -1.1}, "Tl 6p": {"electrons_per_atom": 0.7, "centre_eV": null, "lower_mark_eV": null, "upper_mark_eV": -2.0}, "La 5d": {"electrons_per_atom": 1.5, "centre_eV": null, "lower_mark_eV": null, "upper_mark_eV": -1.8}, "La 4f": {"electrons_per_atom": 0.2, "centre_eV": -2.08, "lower_mark_eV": -3.0, "upper_mark_eV": -0.8}, "In 5s": {"electrons_per_atom": 1.9, "centre_eV": -1.77, "lower_mark_eV": -4.3, "upper_mark_eV": -0.1}, "In 5p": {"electrons_per_atom": 0.8, "centre_eV": null, "lower_mark_eV": null, "upper_mark_eV": -2.3}, "Cl 3p": {"electrons_per_atom": 5.4, "centre_eV": -2.46, "lower_mark_eV": -3.7, "upper_mark_eV": -1.5}}, "shares_within_0.3_eV_of_the_valence_band_top_percent": {"In 5s": 52, "Cl 3p": 40, "La 5d": 3, "Tl 6p": 1, "La 4f": 1, "Tl 6s": 1, "the rest": 3}, "shares_within_0.3_eV_of_the_conduction_band_bottom_percent": {"La 4f": 32, "Tl 6p": 25, "In 5p": 25, "La 5d": 5, "Cl 3p": 5, "Tl 6s": 1, "the rest": 7}, "shares_of_the_highest_filled_state_percent": {"In 5s": 50, "Cl 3p": 43, "Tl 6p": 1, "Tl 6s": 1, "La 4f": 1, "the rest": 3}, "shares_of_the_lowest_empty_state_percent": {"Tl 6p": 37, "In 5p": 30, "La 4f": 9, "La 5d": 6, "Cl 3p": 5, "Tl 6s": 2, "the rest": 10}}, "ground_state": {"method": "r²SCAN+rVV10", "program": "our DFT code", "energy_above_hull_meV_per_atom": 78, "magnetic_order": "none"}, "notes_on_the_results": {"notes": ["Part of Tl 6p lies far down, among the s bands, which pull its lower mark down to −15.0 eV, and can pull its centre too, which comes out at −4.96 eV, so neither is given as a value.", "Part of La 5d lies far down, among the s bands, which pull its lower mark down to −14.7 eV, and can pull its centre too, which comes out at −4.54 eV, so neither is given as a value.", "Part of In 5p lies far down, among the s bands, which pull its lower mark down to −14.7 eV, and can pull its centre too, which comes out at −5.09 eV, so neither is given as a value."]}, "run_times": {"this_property": ["Our DFT code, r²SCAN+rVV10 single point with density of states (20 atoms, 36 k-points, 336-point k-mesh for the density of states): 35 s on 16 vCPUs (AMD EPYC)."]}}